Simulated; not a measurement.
{"formula": "PdPt6Zn2", "space_group": "C2/m", "property": "Bader charges", "method": {"name": "r²SCAN, with Bader's analysis of the density", "program": "our DFT code", "known_error": "In our tests on over 100 crystals, our DFT code's and VASP's mean charges of an element differed by 0.01 e in the median, and by about 0.3 e at most, in perchlorates, where our DFT code's match a calculation with all the electrons."}, "notes": ["Sites are numbered by element in the order of the structure's list, and are given only where an element's atoms differ by 0.05 e or more.", "A Bader charge is not an oxidation state: in a salt it's usually smaller, and in an alloy it also counts how the atoms share the space.", "Our own script averages the atoms' charges, and gives any maximum of the density on a bond between two like atoms of a non-metal or metalloid to those atoms.", "Electrons between the atoms, as in an electride, count as an atom's unless the density has a maximum there.", "The values leave out spin–orbit coupling."], "values": {"mean_charges_e": {"Pd": 0.04, "Pt": -0.26, "Zn": 0.75}, "charges_of_unlike_sites_e": {"Pt1": -0.21, "Pt2": -0.28}, "mean_basin_volumes_Å3": {"Pd": 14.1, "Pt": 16.6, "Zn": 10.1}}, "structure": {"cell": {"a": 4.744, "b": 8.423, "c": 6.698, "beta": 89.63}, "sites": [["Pd", "2a", 0, 0, 0], ["Pt", "4g", 0, 0.3343, 0], ["Pt", "8j", 0.177, 0.1611, 0.6608], ["Zn", "4i", 0.3258, 0, 0.3265]], "relaxed_in": "r²SCAN", "starting_structure": "a calculated one from the Alexandria database"}, "ground_state": {"method": "r²SCAN", "program": "our DFT code", "energy_above_hull_meV_per_atom": 63, "magnetic_order": "none"}, "run_times": {"this_property": ["Our DFT code, r²SCAN single point with Bader charges (9 atoms, 648 k-points): 19 s on 16 vCPUs (AMD EPYC)."]}}